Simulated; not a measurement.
{"formula": "KBeP", "space_group": "C2/m", "property": "refractive index and optical absorption", "method": {"name": "r²SCAN by independent particles, moved to HSE06's gap, without excitons, local fields, phonons or spin–orbit coupling", "program": "dft", "known_error": "In our tests on 54 crystals with direct gaps over 1.2 eV, it missed the refractive index measured below the gap by 3% on average, while Abbe numbers were about a quarter too high, and absorption near the edge was often only half the measured."}, "notes": ["The onsets share the error of HSE06's gap. In our tests on 150 semiconductors to which it gave 1 to 4 eV, HSE06 missed the measured gap by 0.3 eV on average, and was up to about 1 eV too narrow in ionic ones.", "Coordinates of k are in the reciprocal axes of the conventional cell.", "The remaining notes are on the crystal's structure and ground state.", "The gap in r²SCAN is typically 20 to 30% too narrow, by our tests."], "values": {"refractive_index_at_long_wavelengths": 2.33, "electronic_permittivity": 5.41, "refractive_index_at_589_nm": 2.54, "refractive_index_at_589_nm_by_polarisation": {"at 33° from c": 2.16, "at 48° from a": 2.61, "along b": 2.82}, "birefringence_at_long_wavelengths": 0.466, "birefringence_at_589_nm": 0.665, "abbe_number": 6.9, "onset_of_direct_absorption_at_1_per_μm_eV": 3.03, "onset_above_band_gap_eV": 0.27, "onset_of_direct_absorption_at_10_per_μm_eV": 3.1, "direct_absorption_at_589_nm_per_μm": 0, "efficiency_of_an_ideal_solar_cell_0.5_μm_thick_by_direct_absorption_percent": 4.7}, "structure": {"cell": {"a": 12.736, "b": 3.712, "c": 5.964, "beta": 105.2}, "sites": [["K", "4i", 0.0887, 0, 0.3119], ["Be", "4i", 0.215, 0, 0.9145], ["P", "4i", 0.359, 0, 0.1994]], "relaxed_in": "r²SCAN", "starting_structure": "a calculated one from the Alexandria database"}, "ground_state": {"method": "r²SCAN", "program": "dft", "energy_above_hull_meV_per_atom": 0, "magnetic_order": "none"}, "notes_on_the_results": {"notes": ["Every transition is moved up by 0.33 eV, which makes the least direct gap 2.82 eV, as in HSE06. The band gap in HSE06 is 2.76 eV, and without phonons nothing is absorbed between the two.", "The transition across r²SCAN's least direct gap, at a point near k = (0.32, 0, −0.12), is weak: its Kane energy 2|p|²/m is 0.31 eV, as a mean over polarisations. The first transition at that point whose mean Kane energy is 1 eV or more lies 0.89 eV higher.", "Some polarisation reaches 1 per μm at 2.87 eV, and at 3.09 eV all of them do, a spread of 0.21 eV. The first polarisation lies along b and the last at 32° from c, 90° apart.", "Up to 10 eV, the mean ε₂, smoothed by 0.1 eV, has peaks of 6.6 at 4.0 eV and 7.7 at 6.2 eV.", "Sunlight (AM1.5G) offers 3.4 mA/cm² above the band gap of 2.76 eV, of which a film 500 nm thick on a mirror, with no reflection at its front, absorbs 2.1 by direct transitions. With only the radiative loss of a perfect absorber with that gap, a film's efficiency would be 4.7%."]}, "run_times": {"this_property": ["HSE06 single point with band energies (6 atoms, 72 k-points, bands at 10 k-points): 13 s on 16 vCPUs (Intel Xeon).", "r²SCAN single point with independent-particle optics (6 atoms, 135 k-points, 42 bands, k·p interpolation between the k-points): 31 s on 4 vCPUs (Intel Xeon).", "r²SCAN single point with independent-particle optics (6 atoms, 135 k-points, 1 k-point for the optics, 11 empty bands): 10 s on 4 vCPUs (Intel Xeon).", "Together these used 6.2 vCPU-minutes."]}}